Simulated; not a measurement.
{"formula": "Y4Si2O7S3", "space_group": "I4_1/amd", "property": "point defect", "of": {"defect": "Cr on Y's site", "site": ["Y", "16g", 0.1718, 0.4218, 0.875]}, "method": {"name": "r²SCAN supercell at one k-point, searched from several starting structures in PBEsol, corrected for its size, and set against HSE06's band edges", "program": "VASP 6.6.1, with our DFT code for the band edges and the permittivity, and pydefect 0.10.1 for the correction", "known_error": "Twenty-nine levels of Ti to Cu, nearly all in tetrahedral semiconductors, were 0.2 eV from measured ones on average, but both in gaps of over 3.5 eV were 0.8 too high; formation energies were 0.5 eV off for Schottky and Frenkel pairs, nearly all in halides, and a like calculation of neutral oxygen vacancies was 0.8 eV off."}, "notes": ["Charges from +3 to −3 were calculated, in a supercell of 64 atoms whose images lie 10.7 Å apart. There, at one mean-value k-point, away from Γ, VASP relaxed 47 defect structures with PBEsol, and then, with r²SCAN, the best at each charge that the defect held. A relaxation stops, often at its first step in the second functional, once it is predicted to gain under 4 meV more in the first or 8 meV in the second, and that gain is counted. One that runs out of steps may have up to 50 meV left. The size correction (after Kumagai and Oba) uses a static permittivity of 16.4 to 19.5 by axis.", "O₂ is taken as no richer than at 1000 K and 1 bar, and all else is at 0 K.", "The remaining notes are on the crystal's structure and ground state.", "The gap in r²SCAN is typically 20 to 30% too narrow, by our tests."], "caution": "Some of these results are doubtful; see the notes after them.", "values": {"host_band_gap_eV": 3.53, "stable_charges": [1, 0, -1, -2], "transition_levels": [{"charges": "+1/0", "above_valence_band_eV": 0.67, "below_conduction_band_eV": 2.87}, {"charges": "0/-1", "above_valence_band_eV": 1.84, "below_conduction_band_eV": 1.69}, {"charges": "-1/-2", "above_valence_band_eV": 3.43, "below_conduction_band_eV": 0.1}], "formation_energy_with_fermi_level_at_valence_band_top_eV": {"+1": 1.57, "0": 2.23, "-1": 4.08, "-2": 7.51}, "formation_energy_with_fermi_level_in_mid_gap_eV": 2.23, "growth_for_these_energies": {"favours_the_defect": "most", "chemical_potentials_from_elements_at_0_K_eV": {"Cr": -0.2, "Y": -3.66}, "in_equilibrium_with": ["solid SiO₂ from the Materials Project", "solid Y₂SiO₄S (structure by analogy)", "solid Cr₂S₃ from the Materials Project"]}, "unpaired_electrons": {"+1": 2, "0": 3, "-1": 4, "-2": 5}, "capture_of_a_carrier": {"charge_before": -1, "captures": "hole", "zero_phonon_line_eV": 1.85, "relaxation_energy_eV": 0.83, "mean_phonon_energy_meV": 50, "huang_rhys_factor": 16.5, "classical_barrier_to_nonradiative_capture_eV": 0.31, "emission_peak_if_radiative_eV": 1.01, "emission_width_at_300_K_eV": 0.56}}, "structure": {"origin_choice": 2, "cell": {"a": 11.674, "c": 13.638}, "sites": [["Y", "16g", 0.1718, 0.4218, 0.875], ["Y", "16h", 0, 0.0136, 0.3409], ["Si", "16h", 0, 0.1249, 0.0961], ["O", "8e", 0, 0.25, 0.1482], ["O", "16h", 0, 0.0178, 0.1738], ["O", "32i", 0.1224, 0.1089, 0.0415], ["S", "4a", 0, 0.75, 0.125], ["S", "4b", 0, 0.25, 0.375], ["S", "16f", 0.3535, 0, 0]], "relaxed_in": "r²SCAN", "starting_structure": "a measured one from the Crystallography Open Database"}, "ground_state": {"method": "r²SCAN", "program": "our DFT code", "energy_above_hull_meV_per_atom": 0, "magnetic_order": "none"}, "notes_on_the_results": {"notes": ["Aligned by the mean electrostatic potential, HSE06's valence-band top lies 0.43 eV below r²SCAN's, and its conduction-band bottom 0.13 eV above r²SCAN's, whose gap is 2.97 eV with the supercell's settings. Unless it is said below, a deep level stays put while those edges move, so its depth changes by that edge's shift.", "At a charge of +1, with two unpaired electrons and 77% of the atoms' spin on one Cr, it has 4 O at 2.04 to 2.07 Å and 1 S at 2.25 Å, where Y had 6 O at 2.37 to 2.53 Å and 3 S at 2.84 to 2.87 Å (of which 2 O are now 3.19 Å away and 2 S are now 3.34 Å away), and lies 0.7 Å off the site. At a charge of 0, with three unpaired electrons and 96% of the atoms' spin on one Cr, it has 4 O at 2.06 Å and 1 S at 2.25 Å, where Y had 6 O at 2.37 to 2.53 Å and 3 S at 2.84 to 2.87 Å (of which 2 O are now 3.05 Å away and 2 S are now 3.39 Å away), and lies 0.7 Å off the site. At a charge of −1, with four unpaired electrons and 96% of the atoms' spin on one Cr, it has 4 O at 2.12 to 2.16 Å and 1 S at 2.50 Å, where Y had 6 O at 2.37 to 2.53 Å and 3 S at 2.84 to 2.87 Å (of which 2 O are now 2.99 Å away and 2 S are now 3.30 Å away), and lies 0.6 Å off the site. At a charge of −2, with five unpaired electrons and 93% of the atoms' spin on one Cr, it has 4 O at 2.31 to 2.34 Å and 1 S at 2.56 Å, where Y had 6 O at 2.37 to 2.53 Å and 3 S at 2.84 to 2.87 Å (of which 2 O are now 2.87 Å away and 2 S are now 3.23 Å away), and lies 0.4 Å off the site.", "At a charge of −1 the defect can capture a hole from the valence-band top, which frees 1.85 eV. The atoms then move, by 2.2 amu^½ Å in mass-weighted distance, and give 0.83 eV to phonons, so the emission peaks at 1.01 eV. Of that relaxation, 0.28 eV is the correction for the cell's size, mostly for the ions' polarisation beyond it. The motion and its forces are only those within the cell. By the forces that set off that motion, the phonons' mean energy is 50 meV, and so the Huang–Rhys factor is 17. That makes the band 0.48 eV wide at half its height in the cold, and 0.56 eV at 300 K. The two states' parabolas cross 0.31 eV up, which is the classical barrier to capture without light. Any error in HSE06's gap passes into these energies. Stiff modes rule the phonons' mean energy, so the Huang–Rhys factor is a lower bound. This isn't the light of a transition within Cr's own d or f shells, which wasn't calculated. The hole is taken from its band's edge, though by this method it first traps itself in this crystal, by 0.71 eV, which would lower the zero-phonon line by as much. In our tests in GaN, this method's emission peaks were 0.15 to 0.9 eV too low.", "At a charge of +1 and −1 at least one starting structure didn't settle, or rearranged the whole cell, and is left out. It didn't settle on every site, so a lower one may have been missed. Where Cr has a partly filled d or f shell, its levels are less sure, since r²SCAN misplaces such a shell. That near the conduction-band bottom, and at so high a charge, (−1/−2) may not lie in the gap at all, given the error of the correction for the cell's size.", "With the Fermi level at the valence-band top, the formation energy is 5.03 eV at a charge of +3 and 13.03 eV at −3. By these runs those charges are never stable, and in a larger cell the defect may not keep them.", "The level (−1/−2) lies inside r²SCAN's own conduction band, and would leave the gap if it moved with that edge to HSE06's. By this method, the last hole at a charge of +1 is bound hardly more deeply, if at all, than one that traps itself in the perfect crystal, which gains 0.71 eV with its self-interaction avoided. So it may belong or pass to the host, and that charge may not be stable. Only the nearest neighbours are listed, so longer bonds may be left out. HSE06 often makes so wide a gap too narrow, by a few tenths of an eV or, in the widest, by over 2 eV, so levels may lie further from one edge or both than is given, and one just inside the true gap may be missed. The edges' error also passes into the formation energies of charged states, and of those with a shallow or localised carrier."]}, "run_times": {"this_property": ["Our DFT code, r²SCAN single point (64 atoms, 16 k-points): 24 s on 4 vCPUs (Intel Xeon 6975P-C).", "Our DFT code, HSE06 single point with band energies (64 atoms, 16 k-points, bands at 1 k-point): 4.5 min on 32 vCPUs (AMD EPYC).", "Our DFT code, r²SCAN single point with band energies (64 atoms, 3×3×3 k-mesh, bands at 4 k-points): 14 s on 16 vCPUs (AMD EPYC).", "Our DFT code, r²SCAN DFPT Γ-point phonons, permittivity and Born charges with their ground state (64 atoms, 16 k-points, further k-points of its own for the field's response): 3.7 min on 16 vCPUs (AMD EPYC).", "pydefect, finite-size charge corrections, 44 runs: 1 to 3 s each on 4 vCPUs, summing to 95 s.", "Its runs, timed or not, include those on the perfect crystal, and any on an element, but not those behind its hull of competing phases."]}}